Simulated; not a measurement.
{"formula": "CaPuPd2P2", "space_group": "P-3m1", "property": "magnetic ground state among collinear orders", "method": {"name": "r²SCAN", "program": "dft", "known_error": "On compounds of Ce, Yb and the actinides in our tests, it told rightly whether a magnet has a net moment or is an antiferromagnet in 29 of 41, and gave moments to 30 of 43 that have no magnetic order."}, "notes": ["The moments are spins alone, and a site's is that within a sphere whose radius is about 0.4 of its atom's shortest bond.", "The values with spin–orbit coupling rest on a further run, with no atom moved and the spins started along c. All the others leave it out. A small change in an actinide's spin doesn't show that the coupling matters little.", "A partly filled 5f shell has several states in r²SCAN, and a calculation can end in one that is up to 0.1 eV per atom above the lowest, with another gap and another ranking of the magnetic orders. In our tests, r²SCAN's volumes for metals with moments on plutonium ran from 6% too small to 10% too large.", "The moments on plutonium are the spins alone, without the orbital moment, which opposes the spin and is usually as large or larger. The real moments on plutonium, and their order, may be quite different, and in many such metals they vanish. With five 5f electrons plutonium's real moment is about 1 μB at most, and with six it is zero, so a larger spin here doesn't mean a larger real moment.", "DFT can miss strong correlation in the 5f bands of plutonium, so the real states at the Fermi level may be quite different.", "r²SCAN can give a metal moments that are too large, or that the real one lacks, and can choose the wrong order."], "caution": "Some of these results are doubtful; see the notes after them.", "structure": {"cell": {"a": 4.158, "c": 7.807}, "sites": [["Ca", "1a", 0, 0, 0], ["Pu", "1b", 0, 0, 0.5], ["Pd", "2d", "1/3", "2/3", 0.2472], ["P", "2d", "1/3", "2/3", 0.7347]], "relaxed_in": "r²SCAN", "starting_structure": "a calculated one from the Alexandria database"}, "values": {"magnetic_order": "antiferromagnetic", "kind_of_order_is_decided_in_this_method": true, "net_moment_μB_per_formula_unit": 0.0, "site_moments_μB": {"Pu": [4.75, -4.75]}, "with_spin_orbit": {"sizes_of_spin_moments_μB": {"Pu": 4.49}}, "without_it_on_the_same_k_points": {"sizes_of_spin_moments_μB": {"Pu": 4.75}}, "list_of_orders": [{"order": "the ground state's order (spins opposed in 2/3 of the Pu–Pu pairs at 4.15 Å, 2/3 at 7.20 Å and all at 7.83 Å)", "energy_meV_per_magnetic_atom": -5.8}, {"order": "spins opposed in 2/3 of the Pu–Pu pairs at 4.15 Å, 2/3 at 7.20 Å and none at 7.83 Å", "energy_meV_per_magnetic_atom": -2.8}, {"order": "parallel spins", "energy_meV_per_magnetic_atom": 0}, {"order": "spins opposed in 2/3 of the Pu–Pu pairs at 4.15 Å, 1/3 at 7.20 Å and none at 7.83 Å", "energy_meV_per_magnetic_atom": 6.4}]}, "ground_state": {"method": "r²SCAN", "program": "dft", "energy_above_hull_meV_per_atom": 0}, "notes_on_the_results": {"notes": ["By their coarse meshes of k-points, the list's energies can be several meV off.", "Spins are opposed in 2/3 of the Pu–Pu pairs at 4.16 Å. The spins form alternating (011) layers, 3.3 Å apart.", "This is the lowest state found from six collinear starts. The list's distances and energies, per Pu, are from rougher runs with fewer k-points, on the structure relaxed from parallel spins. With the two compared states relaxed and with the full k-points, this state lies 6.6 meV per Pu below parallel spins. The list leaves out further states, from +7.2 up."]}}